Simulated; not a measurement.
{"formula": "TaVMoFe", "space_group": "F-43m", "property": "Bader charges", "method": {"name": "r²SCAN, with Bader's analysis of the density", "program": "our DFT code", "known_error": "In our tests on over 100 crystals, our DFT code's and VASP's mean charges of an element differed by 0.01 e in the median, and by about 0.3 e at most, in perchlorates, where our DFT code's match a calculation with all the electrons."}, "notes": ["A Bader charge is not an oxidation state: in a salt it's usually smaller, and in an alloy it also counts how the atoms share the space.", "Our own script averages the atoms' charges, and gives any maximum of the density on a bond between two like atoms of a non-metal or metalloid to those atoms.", "Electrons between the atoms, as in an electride, count as an atom's unless the density has a maximum there.", "The values leave out spin–orbit coupling.", "The remaining notes are on the crystal's structure and ground state.", "r²SCAN puts the magnetic metals Cr, Fe and Co too low in energy beside many of their compounds, so one that has been made can seem unstable, most of all where that element is among its competing phases.", "r²SCAN can give a metal moments that are too large, or that the real one lacks, and can choose the wrong order."], "structure": {"cell": {"a": 6.161}, "sites": [["Ta", "4a", 0, 0, 0], ["V", "4b", 0.5, 0.5, 0.5], ["Mo", "4c", 0.25, 0.25, 0.25], ["Fe", "4d", 0.75, 0.75, 0.75]], "relaxed_in": "r²SCAN", "starting_structure": "a calculated one from the Alexandria database"}, "values": {"mean_charges_e": {"Ta": 0.57, "V": 0.82, "Mo": -0.77, "Fe": -0.62}, "mean_basin_volumes_Å3": {"Ta": 15.3, "V": 10.8, "Mo": 18.1, "Fe": 14.2}}, "ground_state": {"method": "r²SCAN", "program": "our DFT code", "energy_above_hull_meV_per_atom": 131, "magnetic_order": "ferrimagnetic"}, "run_times": {"this_property": ["Our DFT code, r²SCAN single point with Bader charges (4 atoms, 15×15×15 k-mesh, spin-polarised): 1.8 min on 4 vCPUs (Intel Xeon)."]}}